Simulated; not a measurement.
{"formula": "BaGa2Ge2O8", "space_group": "P2_1/c", "property": "relaxed structure and ground state", "method": {"name": "BLYP", "program": "dft", "in_general": "The crystal is relaxed with density functional theory in a plane-wave PAW code, using BLYP, a GGA functional, with spin. DFT starts from a learned potential's guess (PET-MAD or PET-OMat) where that lies near the starting structure, and from the starting structure too where the guess goes far. A few collinear magnetic orders are tried wherever a moment survives, and the relaxation keeps the starting symmetry unless such an order lowers it. All this is at 0 K, for perfectly ordered crystals, without zero-point energy, spin–orbit coupling, a Hubbard U or long-range dispersion forces."}, "structure": {"cell": {"a": 8.964, "b": 10.174, "c": 9.627, "beta": 90.4}, "sites": [["Ba", "4e", 0.2499, 0.0847, 0.1064], ["Ga", "4e", 0.0699, 0.6924, 0.0634], ["Ga", "4e", 0.4327, 0.0817, 0.7244], ["Ge", "4e", 0.0631, 0.085, 0.7317], ["Ge", "4e", 0.4387, 0.6969, 0.0666], ["O", "4e", 0.0086, 0.0742, 0.3061], ["O", "4e", 0.0568, 0.6341, 0.6291], ["O", "4e", 0.0622, 0.1954, 0.5891], ["O", "4e", 0.2449, 0.0869, 0.8099], ["O", "4e", 0.2602, 0.6471, 0.0094], ["O", "4e", 0.4322, 0.196, 0.5743], ["O", "4e", 0.4422, 0.6369, 0.6282], ["O", "4e", 0.4901, 0.0863, 0.3037]], "relaxed_in": "BLYP", "starting_structure": "a measured one from the Crystallography Open Database", "before_relaxation": {"space_group": "P2_1/c", "cell": {"a": 8.77, "b": 9.903, "c": 9.349, "beta": 90.36}, "sites": [["Ba", "4e", 0.2498, 0.0882, 0.1088], ["Ga", "4e", 0.07, 0.6933, 0.0609], ["Ga", "4e", 0.433, 0.0795, 0.7306], ["Ge", "4e", 0.0633, 0.0821, 0.7352], ["Ge", "4e", 0.4376, 0.6963, 0.0633], ["O", "4e", 0.0068, 0.0789, 0.3026], ["O", "4e", 0.058, 0.6343, 0.6239], ["O", "4e", 0.0625, 0.1928, 0.589], ["O", "4e", 0.2442, 0.0867, 0.8146], ["O", "4e", 0.2581, 0.6471, 0.0056], ["O", "4e", 0.4311, 0.1907, 0.5769], ["O", "4e", 0.442, 0.6352, 0.6218], ["O", "4e", 0.4938, 0.0883, 0.301]]}}, "values": {"volume_Å3_per_atom": 16.88, "density_g_per_cm3": 4.16, "formation_energy_eV_per_atom": -2.059, "band_gap_eV": 3.17, "least_direct_gap_eV": 3.17, "magnetic_order": "none"}, "measured": ["Measured at an unlisted temperature: a = 8.770 Å, b = 9.903 Å, c = 9.349 Å and β = 90.36° (Calleri and Gazzoni, Acta Crystallographica B 32, 1196, 1976; COD 2106905). The relaxed volume is 8.1% larger. In the measured cell, the relaxed fractional coordinates put every atom within 0.07 Å of its measured place."], "notes_on_the_results": {"notes": ["Relaxed BaGa₂Ge₂O₈: space group P2_1/c, 52 atoms in the primitive cell, 16.88 Å³ per atom, 4.16 g/cm³", "Neighbours: Ba has 7 O at 2.78 to 2.91 Å [2 more O at 3.59 to 3.62 Å]. Ga1 and Ga2 have 4 O at 1.84 to 1.89 Å [GaO₄ tetrahedron, angles 99 to 117°]. Ge1 and Ge2 have 4 O at 1.76 to 1.80 Å [GeO₄ tetrahedron, angles 101 to 115°]. O1, O2, O3, O4, O6, O7 and O8 have 1 Ge at 1.77 to 1.80 Å, 1 Ga at 1.85 to 1.89 Å (Ge–O–Ga 123 to 129°) and 1 Ba at 2.78 to 2.91 Å. O5 has 1 Ge at 1.76 Å and 1 Ga at 1.84 Å (Ge–O–Ga 133°). The shortest Ga–Ge distance is 3.22 Å, Ba–Ge 3.65 Å and Ba–Ga 3.68 Å.", "Formation energy: −2.059 eV per atom, from bcc Ba (space group Im-3m), α-Ga (space group Cmce), Ge (space group Fd-3m) and O₂ molecules.", "Magnetism: no moments survive from a start with parallel spins.", "Band gap (BLYP): 3.17 eV, direct, at Γ. The valence bands are as high at the zone-boundary point k = (0.5, 0.5, 0), to within 0.01 eV. Here k is in the reciprocal axes of the conventional cell."]}, "run_times": {"this_calculation": ["The learned potential PET-MAD, first guess at the structure, which DFT may not use (52 atoms): 20 s on 4 vCPUs (AMD EPYC).", "BLYP single point, 2 runs (52 atoms): 37 s (16 k-points, spin-polarised) and 48 s (54 k-points) on 16 vCPUs (Intel Xeon).", "BLYP relaxation (52 atoms, 16 k-points, 6 steps): 45 s on 16 vCPUs (Intel Xeon).", "BLYP single point with band energies, 3 runs (52 atoms, 16 k-points): from 24 s (bands at 10 k-points) to 61 s (bands at 20 k-points) on 16 vCPUs, summing to 2.0 min.", "Together these used 68 vCPU-minutes."]}}